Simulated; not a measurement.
{"formula": "TiMnAs", "space_group": "P-62m", "property": "relaxed structure and formation energy", "method": {"name": "r²SCAN", "program": "dft", "known_error": "On magnetic metals in our tests, it missed measured formation enthalpies by 0.08 eV per atom and volumes by 2% on average. Its competing phases and elements may have used any of our builds. Put on one zero, their energies agreed within 0.13 meV per atom in nine of ten, but about one magnetic run in fifty ended in another state."}, "notes": ["A learned potential took the relaxation's first steps, and DFT finished it. No distortion of lower symmetry was looked for, except any that an order of spins or orbitals brings, so the crystal may be unstable against one.", "The hull is built from a list of measured and predicted phases of these elements, in the same method. Most of those were relaxed by a learned potential and then loosely by DFT, which in a few left the potential's cell as it was.", "In our tests the cohesive energies of 22 transition metals missed by 0.4 eV per atom on average, and a compound carries its elements' errors in proportion.", "The states at the Fermi level are averaged over about 0.1 eV.", "A label such as As1 counts that element's sites, in the structure's order.", "The relaxed crystal is itself among the listed phases, one from the Materials Project.", "r²SCAN can give a metal moments that are too large, or that the real one lacks, and can choose the wrong order.", "r²SCAN's large moments on Mn made several metals' volumes over 5% too large in our tests."], "caution": "Some of these results are doubtful; see the notes after them.", "structure": {"cell": {"a": 6.561, "c": 3.543}, "sites": [["Ti", "3f", 0.4104, 0, 0], ["Mn", "3g", 0.7452, 0, 0.5], ["As", "1a", 0, 0, 0], ["As", "2d", "1/3", "2/3", 0.5]], "relaxed_in": "r²SCAN", "before_relaxation": {"source": "a calculated one from the Materials Project", "space_group": "P-62m", "cell": {"a": 6.524, "c": 3.666}, "sites": [["Ti", "3f", 0.4186, 0, 0], ["Mn", "3g", 0.7467, 0, 0.5], ["As", "1a", 0, 0, 0], ["As", "2d", "1/3", "2/3", 0.5]]}}, "values": {"formation_energy_eV_per_atom": -0.735, "energy_above_hull_meV_per_atom": 25, "cohesive_energy_eV_per_atom": 4.33, "band_gap_eV": 0.0, "states_at_fermi_level_per_eV_per_atom": 0.52, "unenhanced_sommerfeld_coefficient_mJ_per_K2_per_mol_of_atoms": 1.22, "density_g_per_cm3": 6.7, "volume_Å3_per_atom": 14.68, "magnetic_order": "ferrimagnetic", "kind_of_order_is_decided_in_this_method": false, "net_moment_μB_per_formula_unit": 0.74, "dimensions_of_bonding": 3, "is_polar": false, "nearest_neighbours_Å": {"Mn–As": 2.44, "Ti–As": 2.66}, "neighbours": {"Ti": "5 As (4 at 2.66 and 1 at 2.69 Å), 6 Mn (2 at 2.82 and 4 at 2.95 Å) and 4 Ti at 3.43 Å", "Mn": "4 As (2 at 2.44 and 2 at 2.49 Å), 6 Ti (2 at 2.82 and 4 at 2.95 Å) and 2 Mn at 2.90 Å [MnAs₄ tetrahedron, angles 93 to 116°]", "As1": "6 Mn at 2.44 Å and 3 Ti at 2.69 Å [AsMn₆Ti₃ tricapped trigonal prism]", "As2": "3 Mn at 2.49 Å and 6 Ti at 2.66 Å [AsMn₃Ti₆ tricapped trigonal prism]"}, "lowest_mixture_of_other_formulas": [{"formula": "TiAs", "space_group": "P6_3/mmc", "share_of_atoms": 0.667, "formation_energy_eV_per_atom": -1.06, "structure_is_from": "the Materials Project"}, {"formula": "Mn", "share_of_atoms": 0.333}], "energy_above_that_mixture_meV_per_atom": -29}, "notes_on_the_results": {"notes": ["Through its 5 As, Ti shares edges with 6 Ti and 6 Mn, and corners with 10 Ti (Ti–As–Ti 120 to 136°) and 6 Mn. Through its 4 As, Mn shares edges with 6 Ti and 2 Mn, and corners with 6 Ti and 10 Mn (Mn–As–Mn 93 to 140°).", "The formation energy is relative to ω-Ti (lower in r²SCAN than its usual form), antiferromagnetic δ-Mn (lower in r²SCAN than its usual form) and black As (not its usual form).", "The crystal lies 25 meV per atom above another structure of this formula, one built by analogy with a form of TiNiAs, in space group Pnma. That structure has a formation energy of −0.760 eV per atom and 14.6 Å³ per atom, and is listed with 12 atoms in its primitive cell. On its own mesh of k-points, that structure's gap is zero in r²SCAN (a full calculation may find another magnetic order, and a gap that differs by about 1 eV).", "The magnetic order is undecided, since the lowest states are too close to rank with confidence.", "In its magnetic order, a distortion strains the crystal by up to 0.3% and shifts atoms by up to 0.03 Å, which is averaged out in the structure that is given."]}, "run_times": {"relaxation_and_ground_state": ["r²SCAN single point, 2 runs (9 atoms, spin-polarised): 26 s (112 k-points) and 44 s (396 k-points, light settings) on 4 vCPUs.", "r²SCAN relaxation, 2 runs (9 atoms, spin-polarised): 57 s (396 k-points, 7 steps) and 2.6 min (360 k-points, 6 steps) on 4 vCPUs.", "r²SCAN relaxation (18 atoms, 150 k-points, spin-polarised, 5 steps): 6 s on one H100 GPU.", "r²SCAN single point, 9 runs (spin-polarised): from 14 s (9 atoms, 396 k-points, light settings) to 1.7 min (18 atoms, 6×6×6 k-mesh, light settings) on 4 vCPUs, summing to 6.2 min.", "r²SCAN single point, 2 runs (18 atoms, spin-polarised): 3 s (216 k-points, light settings) and 5 s (448 k-points) on one H100 GPU.", "r²SCAN single point, 2 runs (18 atoms, spin-polarised, light settings): 17 s (198 k-points) and 30 s (216 k-points) on 16 vCPUs (AMD EPYC).", "r²SCAN single point with band energies (9 atoms, 896 k-points, bands at 289 k-points, spin-polarised): 45 s on 16 vCPUs (Intel Xeon).", "Together these used 68 vCPU-minutes and 15 s of an H100."]}}